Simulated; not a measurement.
{"formula": "Mg4Pt2Cu", "space_group": "R-3m", "property": "orbital make-up of the electronic states", "method": {"name": "r²SCAN, with Löwdin's projections of the states", "program": "our DFT code", "known_error": "In our tests on 61 crystals, our DFT code and VASP agreed within 0.05 eV on a centre and 1 point on a share nine times in ten, but another choice of orbitals often changes a share by 10 to 60% of itself, and typically moves a centre by 0.1 eV, or by 0.3 for an early metal's d and 0.7 for a metal's p."}, "notes": ["Our DFT code projects the states on free atoms' orbitals, made orthogonal by Löwdin's method, and our own script averages over energy, so counts and shares are approximate.", "A shell's centre is the mean energy of the middle 80% of its filled states, over all its element's atoms, and its marks are the means around their 10% and 90% points. Its count includes its share of the bonds, so a formally empty shell has one too.", "Energies are from the Fermi level, and states are counted down to −12 eV. A shell may have gaps between its marks, so its centre is a mean and needn't be a level. Weight in a distant band can pull a mark far out, and the centre too.", "Densities of states are of both spins, and are converged to about 5%, except beside narrow peaks and in dips. Those at the Fermi level are averaged over about 0.1 eV, so beside a steep edge they take in its tail.", "These states are calculated without spin–orbit coupling, which would split Pt 5d."], "caution": "Some of these results are doubtful; see the notes after them.", "structure": {"cell": {"a": 4.446, "c": 21.152}, "sites": [["Mg", "6c", 0, 0, 0.1292], ["Mg", "6c", 0, 0, 0.3829], ["Pt", "6c", 0, 0, 0.2562], ["Cu", "3a", 0, 0, 0]], "relaxed_in": "r²SCAN", "starting_structure": "a calculated one from the Alexandria database"}, "values": {"filled_shells": {"Pt 5d": {"electrons_per_atom": 9.5, "centre_eV": -3.35, "lower_mark_eV": -4.3, "upper_mark_eV": -2.3}, "Cu 3d": {"electrons_per_atom": 9.9, "centre_eV": -2.92, "lower_mark_eV": -4.0, "upper_mark_eV": -2.2}}, "states_at_the_fermi_level_per_eV_per_atom": 0.35, "mean_states_per_eV_per_atom_in_ranges_from_the_fermi_level": {"−1.5 to 0 eV": 0.27, "−0.3 to 0 eV": 0.31, "0 to 0.3 eV": 0.36, "0 to 1.5 eV": 0.29}, "shares_at_the_fermi_level_percent": {"Pt 5d": 12, "Cu 3d": 2, "the rest": 86}, "states_at_the_fermi_level_per_eV_per_atom_of_its_element": {"Pt 5d": 0.15, "Cu 3d": 0.05}}, "ground_state": {"method": "r²SCAN", "program": "our DFT code", "energy_above_hull_meV_per_atom": 26, "magnetic_order": "none"}, "notes_on_the_results": {"notes": ["Within 1.5 eV of the Fermi level the density of states, per eV and atom and averaged over about 0.1 eV, is highest (0.37) at +0.10 eV. Within 1.5 eV of the Fermi level it is lowest (0.21) at −1.15 eV.", "The rest of the states lies in shells that aren't named, such as most elements' outer s, or in no orbital, as between the atoms. At the Fermi level it is so large that the named shells are a poor description. Most metals' empty p shells aren't projected on, so their neighbours' counts and shares take in part of that weight."]}, "run_times": {"this_property": ["Our DFT code, r²SCAN single point with density of states (7 atoms, 9×9×9 k-mesh, 17×17×17 k-mesh for the density of states): 18 s on 16 vCPUs (AMD EPYC)."]}}